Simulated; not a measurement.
{"formula": "Y3ScZn", "space_group": "Cmcm", "property": "altermagnetism and spin splitting", "method": {"name": "r²SCAN", "program": "dft", "known_error": "Its classing of a given order agreed with a second analysis for all 137 antiferromagnets in our tests, so it is as sure as the calculated order and structure."}, "caution": "The crystal's structure or ground state is in some doubt; see the notes after the results.", "values": {"is_altermagnet": false, "largest_spin_moment_within_a_sphere_μB": 0.29}, "structure": {"cell": {"a": 3.569, "b": 28.584, "c": 5.325}, "sites": [["Y", "4c", 0, 0.0449, 0.25], ["Y", "4c", 0, 0.6636, 0.25], ["Y", "4c", 0, 0.8729, 0.25], ["Sc", "4c", 0, 0.2665, 0.25], ["Zn", "4c", 0, 0.4587, 0.25]], "relaxed_in": "r²SCAN", "starting_structure": "a calculated one from the Alexandria database"}, "ground_state": {"method": "r²SCAN", "program": "dft", "energy_above_hull_meV_per_atom": 59, "magnetic_order": "antiferromagnetic"}, "notes_on_the_results": {"notes": ["In the calculated order, spins are opposed in half of the Sc–Y2 pairs at 3.33 Å and in half of the Sc–Sc pairs at 3.34 Å. An element's sites are numbered as they come in the structure. The real crystal's pattern can be another.", "It isn't an altermagnet, since a translation takes one spin's atoms to the other's, which makes the two spins' bands the same at every k-point. None of the orders that were searched is one.", "The remaining notes are on the crystal's structure and ground state.", "DFT often gives a metal weak moments that the real one lacks, so this one's may not be real.", "In its magnetic order, a distortion shifts atoms by up to 0.02 Å, which is averaged out in the structure that is given."]}}